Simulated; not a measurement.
{"formula": "KVMo2O8", "space_group": "C2/c", "property": "effective masses", "method": {"name": "r²SCAN+U without spin–orbit coupling or phonons, as the bare bands' conductivity masses, averaged over each edge's carriers at 300 K", "program": "The DFT code and BoltzTraP2 26.3.1"}, "notes": ["A carrier's mass is the harmonic mean over directions.", "The distance to the next band is the least at one k-point, among the states within 0.1 eV of the edge.", "A density-of-states mass is that of one band with both spins which would hold as many carriers.", "The moments are held in their order, which a real crystal may have lost at 300 K. Another order, even of nearly the same energy, can halve or double a heavy mass.", "Values are capped at 50 mₑ. A heavier mass is only rough, and the interpolation's noise can make it far too light.", "These masses can depend strongly on the U, and with the same U two codes differed by a quarter in one of our tests. Real carriers in such a crystal may hop as small polarons, which are left out.", "The remaining notes are on the crystal's structure and ground state.", "In our tests on oxides, the gap in r²SCAN with a U missed measured ones by 0.5 eV on average, and was about as often too wide as too narrow.", "r²SCAN+U can choose the wrong magnetic order, or give one to a crystal that really has none."], "caution": "Some of these results are doubtful; see the notes after them.", "values": {"electron_mass_mₑ": 4.7, "electron_masses_by_direction_mₑ": {"at 3° from c": 2.8, "along b": 4.2, "at 3° from the normal to the bc plane": 28}, "electron_density_of_states_mass_mₑ": 3.3, "effective_density_of_conduction_states_at_300_K_per_cm3": 1.5e+20, "conduction_bottom_at": "Γ", "distance_to_the_next_conduction_band_of_its_spin_eV": 0.06, "distance_to_the_conduction_bottom_of_the_other_spin_eV": 0.53, "hole_mass_mₑ": 14, "hole_masses_by_direction_mₑ": {"along c": 7.8, "along b": 14, "normal to the bc plane": "over 50"}, "hole_density_of_states_mass_mₑ": 9.0, "effective_density_of_valence_states_at_300_K_per_cm3": 6.7e+20, "valence_top_at": "Γ", "distance_to_the_next_valence_band_of_its_spin_eV": 0.0, "distance_to_the_valence_top_of_the_other_spin_eV": 2.15}, "structure": {"cell": {"a": 17.589, "b": 5.749, "c": 9.065, "beta": 119.74}, "sites": [["K", "4e", 0, 0.6714, 0.25], ["V", "4c", 0.25, 0.25, 0], ["Mo", "8f", 0.1488, 0.2231, 0.2654], ["O", "8f", 0.0442, 0.2803, 0.105], ["O", "8f", 0.1464, 0.06, 0.8502], ["O", "8f", 0.1784, 0.4483, 0.4198], ["O", "8f", 0.2205, 0.2197, 0.1809]], "relaxed_in": "r²SCAN+U (U = 1 eV on V and 2.7 eV on Mo)", "starting_structure": "a guess, made by putting other elements into another crystal's structure, and relaxing or resizing it with learned potentials"}, "ground_state": {"method": "r²SCAN+U", "program": "dft", "energy_above_hull_meV_per_atom": 3, "magnetic_order": "ferromagnetic", "kind_of_order_is_decided_in_this_method": false}, "notes_on_the_results": {"notes": ["Holes, whose edge lies at Γ: 7.84 mₑ along c, 13.7 along b and 140 normal to the bc plane, with a harmonic mean of 14.5. Their density-of-states mass, that of one band with both spins which would hold as many carriers as all their valleys do, is 8.97 mₑ. At the edge's own wavevector, the next band of its spin lies 0.05 eV lower. Among the states within 0.1 eV of the edge, that vertical distance falls to zero. The other spin's edge lies about 2.15 eV lower.", "The gap of these bands, 1.31 eV, is well under HSE06's, 2.58, but HSE06 can overstate the gaps of such compounds, so either may be the nearer.", "The remaining notes are on the crystal's structure and ground state.", "The magnetic order is undecided, since the lowest states are too close to rank with confidence."], "on_the_method": {"known_error": "We have no test on magnets or on bands as narrow as its electrons' and holes', whose masses depend strongly on the functional and the U, and whose real carriers often hop as small polarons."}}, "run_times": {"this_property": ["r²SCAN+U single point with band energies, 5 runs (24 atoms, 128 k-points, spin-polarised): from 59 s (bands at 173 k-points) to 2.0 min (bands at 320 k-points) on 16 vCPUs (Intel Xeon), summing to 7.5 min.", "BoltzTraP2, band interpolation and Boltzmann transport (24 atoms, 6 bands, 440 irreducible k-points): 4 s on 4 vCPUs (AMD EPYC).", "Together these used 2.0 vCPU-hours."]}}